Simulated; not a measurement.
{"formula": "Er2O2(CN2)", "space_group": "P-3m1", "property": "large polarons", "method": {"name": "r²SCAN, by Fröhlich's model and Feynman's solution of it, from the band masses, the Born charges and the vibrations at Γ", "program": "our DFT code", "known_error": "In our tests on six simple semiconductors and halides, the electrons' coupling lay within 20% of the value that follows from measurements in five (listed by Devreese, arXiv:cond-mat/0004497) and was half of it in CuCl (whose measured phonon we took from memory), and holes, edges of d or f bands and compounds of Pb, Bi or Po weren't tested; none of those tests used our PAW files with 4f in the core."}, "notes": ["With 4f held in the core, the band edges are those of the other electrons, and the real crystal may have a 4f level between them.", "Masses are in electron masses, at the polar phonons' energy from each band edge, and α is the Fröhlich coupling. The model leaves out short-range forces, which can trap a carrier whatever its α.", "Here k is in the reciprocal vectors of the cell that is given.", "The remaining notes are on the crystal's structure and ground state.", "Er is calculated as trivalent, with its 4f electrons held in the core, so their moment and levels are left out. Its PAW file is pslibrary's, regenerated with an added f projector that was set by agreement with VASP.", "The gap in r²SCAN is usually too narrow, but the 4f levels that are left out, above all Pr's and Tb's, can really lie inside a wide gap, and make the real one narrower still."], "structure": {"cell": {"a": 3.656, "c": 8.11}, "sites": [["Er", "2d", "1/3", "2/3", 0.3237], ["C", "1a", 0, 0, 0], ["O", "2d", "1/3", "2/3", 0.6025], ["N", "2c", 0, 0, 0.1512]], "relaxed_in": "r²SCAN", "starting_structure": "a calculated one from the Materials Project"}, "values": {"electron_frohlich_coupling": 2.14, "electron_polaron_binding_meV": 140, "electron_polaron_mass_m_e": 1.1, "hole_frohlich_coupling": null, "hole_polaron_binding_meV": null, "hole_polaron_mass_m_e": null, "mean_longitudinal_polar_phonon_meV": 63}, "ground_state": {"method": "r²SCAN", "program": "our DFT code", "energy_above_hull_meV_per_atom": 0, "magnetic_order_without_4f_moments": "none"}, "notes_on_the_results": {"notes": ["ε∞ is 3.80 and ε₀ is 10.7, and 1/ε∞ − 1/ε₀, as a mean over directions, is 0.172. The longitudinal polar modes that screen most lie between 31 and 83 meV.", "Electrons, at Γ: the conductivity mass is 0.70, and α uses ⟨√m⟩² = 0.70. Summed over the polar modes, α is 2.14, and with a mean phonon of 63 meV the length √(ħ/2mω) is 9.3 Å. The polaron is bound by 140 meV, and its mass is 1.1.", "Holes, at a point near k = (0.05, 0, 0.11): the conductivity mass is 3.1, and α uses ⟨√m⟩² = 4.7. Summed over the polar modes, α is 5.56, and with a mean phonon of 63 meV the length √(ħ/2mω) is 3.6 Å. The polaron is bound by 389 meV, and its mass is 20. With the band's anisotropy, the coupling adds to the polaron's mass, to first order, as α = 6.32 would in a round band. By direction and band, the masses run from about 1.8 to 20 or more, so one mass stands for them only roughly. The polaron's binding and mass are unsure, since so strongly coupled a carrier may well trap itself and hop, which a large polaron's model doesn't describe. None of these numbers for the holes counts as a value, since in some directions their band turns back short of the energy at which its mass is fitted, so that the fitted masses jump from one direction to the next.", "Each band within 0.12 eV of an edge is calculated out to 0.4 Å⁻¹ from it, and interpolated smoothly between the calculated directions. The conductivity mass is from the carriers' mean squared speed in those bands, by Boltzmann's weights. Their kT is set to two fifths of the phonons' energy, so that a parabolic band's current would be carried at that energy.", "For the coupling and the range of masses, a band is taken as a parabola in each direction, which understates α and the polaron's mass where it flattens further out. Where it doesn't reach the phonons' energy, the parabola is fitted where it comes nearest to that, and is rough. In the coupling, a split-off band counts by its Boltzmann factor at 300 K, or is left out if it's over 0.04 eV away and flat in some direction. A polaron's mass is the conductivity mass times the factor that Feynman's whole solution gives for the ellipsoid that best fits its band.", "The remaining notes are on the crystal's structure and ground state.", "An estimate puts this formula's other structure higher. It rests on a stored DFT result in VASP's r²SCAN, shifted by a fit to the scale of our DFT code's r²SCAN. Only the shift depends on a structure that a learned potential relaxed."]}, "run_times": {"this_property": ["Our DFT code, r²SCAN DFPT Γ-point phonons, permittivity and Born charges with their ground state (7 atoms, 144 k-points, 192-point k-mesh for the field's response in a reduced basis, 896-point k-mesh for the sum of the electric susceptibility): 71 s on 16 vCPUs (AMD EPYC).", "Our DFT code, r²SCAN single point with band energies, 2 runs (7 atoms, 144 k-points): 5 s (bands at 1 k-point) and 6 s (bands at 56 k-points) on 4 vCPUs (AMD EPYC).", "Our DFT code, r²SCAN single point with band energies (7 atoms, 144 k-points, bands at 393 k-points): 7 s on 16 vCPUs (AMD EPYC).", "Together these used 22 vCPU-minutes."]}}